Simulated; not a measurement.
{"formula": "NaOH·H2O", "space_group": "Pbca", "property": "phonon spectrum", "method": {"name": "harmonic phonons by finite displacements in r²SCAN+rVV10", "program": "The DFT code for the forces and phonopy 4.13 for the interpolation, with our own scripts for the force constants and sums", "known_error": "In our tests of r²SCAN on insulators without moments, the highest optical frequency at Γ, without any longitudinal shift, was typically 1.3% from the measured one (91 crystals) and the entropy at 298 K 1.2% (62), with nine in ten within about 6 and 4%, but one soft polar mode was 30% too low."}, "notes": ["The force constants are from frozen waves at 8 distinct wavevectors, on a superlattice that is at least 11 Å across.", "The LO–TO splitting is from Born charges and ε∞ found by perturbation theory with r²SCAN.", "The sums over the modes are given whether or not the crystal survives to each temperature, and leave out anharmonicity and thermal expansion.", "An instability between the calculated wavevectors could be missed, as could a weak one to a uniform strain.", "The Debye temperature is that of a Debye spectrum with the same mean frequency, and can lie far from the usual one, which rests on the sound waves.", "The dispersion's lines are in the reciprocal axes of the conventional cell, and run from Γ up to the wave that doubles the primitive cell. A point with * is interpolated, which is least sure for the lowest branches, and can make a real mode imaginary. At ζ = 0 the longitudinal modes have their shift for that direction. Only the lowest and the highest modes are listed, and … stands for the rest.", "Wavevectors q are in the reciprocal axes of the conventional cell.", "The remaining notes are on the crystal's structure and ground state.", "The gap in r²SCAN+rVV10 is typically 20 to 30% too narrow, by our tests."], "caution": "Some of these results are doubtful; see the notes after them.", "values": {"has_imaginary_modes": false, "highest_frequency_cm-1": 3700, "optical_frequencies_at_gamma_cm-1": [42, 43, 82, 93, 95, 98, 107, 112, 113, 117, 119, 126, 130, 132, 133, 134, 136, 144, 144, 147, 154, 159, 159, 160, 165, 169, 170, 173, 174, 180, 190, 199, 203, 204, 209, 213, 222, 229, 250, 253, 254, 255, 257, 261, 265, 266, 268, 275, 276, 283, 284, 285, 285, 286, 287, 289, 334, 334, 340, 348, 349, 362, 363, 363, 364, 369, 372, 375, 378, 667, 673, 676, 679, 690, 693, 695, 695, 701, 712, 723, 723, 724, 731, 733, 734, 825, 833, 843, 850, 900, 901, 913, 914, 1014, 1015, 1019, 1025, 1026, 1032, 1101, 1115, 1115, 1119, 1164, 1170, 1178, 1185, 1189, 1193, 1556, 1563, 1576, 1582, 1619, 1621, 1621, 1623, 2822, 2822, 2824, 2826, 2861, 2877, 2881, 2902, 2964, 2973, 2981, 2989, 3001, 3006, 3015, 3016, 3665, 3667, 3668, 3668, 3669, 3670, 3677, 3700], "frequencies_at_zone_boundary_cm-1": {"q = (0, 1/2, 0)": [28, 28, 29, 29, 72, 72, 88, 88, 102, 102, 111, 111, 112, 112, 130, 130, 131, 131, 136, 136, 145, 145, 151, 151, 156, 156, 167, 167, 169, 169, 181, 181, 191, 191, 201, 201, 213, 213, 223, 223, 242, 242, 254, 254, 256, 256, 262, 262, 265, 265, 276, 276, 284, 284, 286, 286, 286, 286, 331, 331, 334, 334, 348, 348, 364, 364, 365, 365, 369, 369, 377, 377, 674, 674, 675, 675, 692, 692, 698, 698, 710, 710, 722, 722, 729, 729, 732, 732, 829, 829, 848, 848, 901, 901, 914, 914, 1014, 1014, 1026, 1026, 1026, 1026, 1112, 1112, 1122, 1122, 1170, 1170, 1182, 1182, 1192, 1192, 1559, 1559, 1580, 1580, 1619, 1619, 1623, 1623, 2822, 2822, 2825, 2825, 2866, 2866, 2895, 2895, 2968, 2968, 2985, 2985, 3009, 3009, 3013, 3013, 3666, 3666, 3668, 3668, 3669, 3669, 3700, 3700], "q = (1/2, 0, 0)": [62, 62, 85, 85, 99, 99, 100, 100, 104, 104, 112, 112, 112, 112, 134, 134, 136, 136, 142, 142, 150, 150, 152, 152, 169, 169, 170, 170, 181, 181, 181, 181, 184, 184, 185, 185, 196, 196, 198, 198, 240, 240, 248, 248, 251, 251, 253, 253, 268, 268, 268, 268, 276, 276, 278, 278, 319, 319, 341, 341, 341, 341, 363, 363, 366, 366, 368, 368, 372, 372, 382, 382, 682, 682, 685, 685, 686, 686, 687, 687, 708, 708, 721, 721, 728, 728, 732, 732, 861, 861, 868, 868, 877, 877, 893, 893, 1023, 1023, 1031, 1031, 1058, 1058, 1062, 1062, 1153, 1153, 1159, 1159, 1178, 1178, 1180, 1180, 1595, 1595, 1600, 1600, 1605, 1605, 1610, 1610, 2849, 2849, 2871, 2871, 2873, 2873, 2919, 2919, 2975, 2975, 3002, 3002, 3003, 3003, 3015, 3015, 3667, 3667, 3668, 3668, 3672, 3672, 3680, 3680], "q = (0, 0, 1/2)": [64, 64, 89, 89, 96, 96, 99, 99, 111, 111, 113, 113, 124, 124, 130, 130, 141, 141, 144, 144, 146, 146, 152, 152, 154, 154, 168, 168, 170, 170, 175, 175, 186, 186, 188, 188, 209, 209, 210, 210, 239, 239, 243, 243, 256, 256, 258, 258, 265, 265, 267, 267, 280, 280, 281, 281, 294, 294, 299, 299, 339, 339, 341, 341, 371, 371, 379, 379, 392, 392, 413, 413, 668, 668, 669, 669, 697, 697, 697, 697, 716, 716, 718, 718, 731, 731, 734, 734, 849, 849, 858, 858, 912, 912, 913, 913, 1025, 1025, 1028, 1028, 1067, 1067, 1076, 1076, 1143, 1143, 1151, 1151, 1180, 1180, 1182, 1182, 1566, 1566, 1568, 1568, 1619, 1619, 1620, 1620, 2823, 2823, 2823, 2823, 2874, 2874, 2877, 2877, 2983, 2983, 2999, 2999, 3033, 3033, 3097, 3097, 3667, 3667, 3667, 3667, 3672, 3672, 3681, 3681], "q = (1/2, 1/2, 0)": [80, 80, 80, 80, 91, 91, 91, 91, 106, 106, 106, 106, 126, 126, 126, 126, 142, 142, 142, 142, 149, 149, 149, 149, 169, 169, 169, 169, 178, 178, 178, 178, 187, 187, 187, 187, 199, 199, 199, 199, 245, 245, 245, 245, 250, 250, 250, 250, 268, 268, 268, 268, 277, 277, 277, 277, 326, 326, 326, 326, 356, 356, 356, 356, 369, 369, 369, 369, 375, 375, 375, 375, 683, 683, 683, 683, 686, 686, 686, 686, 714, 714, 714, 714, 731, 731, 731, 731, 864, 864, 864, 864, 886, 886, 886, 886, 1027, 1027, 1027, 1027, 1061, 1061, 1061, 1061, 1156, 1156, 1156, 1156, 1179, 1179, 1179, 1179, 1596, 1596, 1596, 1596, 1608, 1608, 1608, 1608, 2854, 2854, 2854, 2854, 2902, 2902, 2902, 2902, 2985, 2985, 2985, 2985, 3010, 3010, 3010, 3010, 3667, 3667, 3667, 3667, 3676, 3676, 3676, 3676], "q = (0, 1/2, 1/2)": [82, 82, 82, 82, 94, 94, 94, 94, 111, 111, 111, 111, 128, 128, 128, 128, 136, 136, 136, 136, 152, 152, 152, 152, 162, 162, 162, 162, 172, 172, 172, 172, 187, 187, 187, 187, 211, 211, 211, 211, 242, 242, 242, 242, 257, 257, 257, 257, 266, 266, 266, 266, 280, 280, 280, 280, 296, 296, 296, 296, 340, 340, 340, 340, 374, 374, 374, 374, 403, 403, 403, 403, 668, 668, 668, 668, 697, 697, 697, 697, 718, 718, 718, 718, 732, 732, 732, 732, 853, 853, 853, 853, 912, 912, 912, 912, 1026, 1026, 1026, 1026, 1072, 1072, 1072, 1072, 1146, 1146, 1146, 1146, 1182, 1182, 1182, 1182, 1567, 1567, 1567, 1567, 1620, 1620, 1620, 1620, 2823, 2823, 2823, 2823, 2876, 2876, 2876, 2876, 2989, 2989, 2989, 2989, 3064, 3064, 3064, 3064, 3667, 3667, 3667, 3667, 3677, 3677, 3677, 3677], "q = (1/2, 0, 1/2)": [84, 84, 84, 84, 98, 98, 98, 98, 113, 113, 113, 113, 120, 120, 120, 120, 140, 140, 140, 140, 151, 151, 151, 151, 170, 170, 170, 170, 177, 177, 177, 177, 193, 193, 193, 193, 196, 196, 196, 196, 249, 249, 249, 249, 255, 255, 255, 255, 277, 277, 277, 277, 280, 280, 280, 280, 309, 309, 309, 309, 321, 321, 321, 321, 373, 373, 373, 373, 393, 393, 393, 393, 684, 684, 684, 684, 686, 686, 686, 686, 719, 719, 719, 719, 730, 730, 730, 730, 872, 872, 872, 872, 880, 880, 880, 880, 1052, 1052, 1052, 1052, 1058, 1058, 1058, 1058, 1158, 1158, 1158, 1158, 1162, 1162, 1162, 1162, 1601, 1601, 1601, 1601, 1602, 1602, 1602, 1602, 2862, 2862, 2862, 2862, 2864, 2864, 2864, 2864, 3005, 3005, 3005, 3005, 3028, 3028, 3028, 3028, 3669, 3669, 3669, 3669, 3673, 3673, 3673, 3673], "q = (1/2, 1/2, 1/2)": [89, 89, 89, 89, 93, 93, 93, 93, 110, 110, 110, 110, 123, 123, 123, 123, 144, 144, 144, 144, 147, 147, 147, 147, 172, 172, 172, 172, 177, 177, 177, 177, 192, 192, 192, 192, 196, 196, 196, 196, 251, 251, 251, 251, 254, 254, 254, 254, 277, 277, 277, 277, 280, 280, 280, 280, 309, 309, 309, 309, 321, 321, 321, 321, 373, 373, 373, 373, 392, 392, 392, 392, 684, 684, 684, 684, 686, 686, 686, 686, 720, 720, 720, 720, 730, 730, 730, 730, 872, 872, 872, 872, 879, 879, 879, 879, 1053, 1053, 1053, 1053, 1057, 1057, 1057, 1057, 1160, 1160, 1160, 1160, 1160, 1160, 1160, 1160, 1601, 1601, 1601, 1601, 1602, 1602, 1602, 1602, 2862, 2862, 2862, 2862, 2864, 2864, 2864, 2864, 3013, 3013, 3013, 3013, 3020, 3020, 3020, 3020, 3670, 3670, 3670, 3670, 3672, 3672, 3672, 3672]}, "dispersion_cm-1": {"(ζ, 0, 0)": {"ζ = 0": [0, 0, 0, 42, 43, 82, 93, 95, 98, 107, 113, 113, 117, 119, 126, 129, 132, 133, "…", 3668, 3669, 3670, 3677, 3700], "ζ = 1/4*": [31, 50, 66, 67, 81, 87, 98, 101, 106, 108, 111, 116, 119, 119, 120, 125, "…", 3669, 3669, 3672, 3675, 3692], "ζ = 1/2": [62, 62, 85, 85, 99, 99, 100, 100, 104, 104, 112, 112, 112, 112, 134, 134, 136, 136, 142, 142, 150, 150, 152, 152, 169, 169, 170, 170, 181, 181, "…", 3015, 3015, 3667, 3667, 3668, 3668, 3672, 3672, 3680, 3680]}, "(0, ζ, 0)": {"ζ = 0": [0, 0, 0, 42, 43, 82, 93, 95, 98, 107, 112, 113, 117, 119, 126, 129, 132, "…", 3668, 3669, 3670, 3700, 3700], "ζ = 1/4*": [15, 15, 37, 38, 39, 84, 91, 97, 101, 102, 108, 108, 114, 121, 127, "…", 3668, 3669, 3669, 3700, 3700], "ζ = 1/2": [28, 28, 29, 29, 72, 72, 88, 88, 102, 102, 111, 111, 112, 112, 130, 130, 131, 131, 136, 136, 145, 145, 151, 151, 156, 156, 167, 167, 169, 169, "…", 3013, 3013, 3666, 3666, 3668, 3668, 3669, 3669, 3700, 3700]}, "(0, 0, ζ)": {"ζ = 0": [0, 0, 0, 42, 43, 82, 93, 95, 98, 107, 112, 117, 119, 123, 126, 129, 132, "…", 3668, 3669, 3670, 3677, 3700], "ζ = 1/4*": [30, 48, 64, 83, 85, 90, 91, 97, 99, 103, 115, 120, 121, 122, 125, "…", 3669, 3669, 3673, 3676, 3693], "ζ = 1/2": [64, 64, 89, 89, 96, 96, 99, 99, 111, 111, 113, 113, 124, 124, 130, 130, 141, 141, 144, 144, 146, 146, 152, 152, 154, 154, 168, 168, 170, 170, "…", 3097, 3097, 3667, 3667, 3667, 3667, 3672, 3672, 3681, 3681]}}, "density_of_states": {"bin_width_cm-1": 200, "percent_of_modes": [25, 24, 0, 11, 6, 11, 0, 3, 3, 0, 0, 0, 0, 0, 8, 4, 0, 0, 6]}, "mean_frequency_cm-1": 977, "mean_frequency_by_element_cm-1": {"Na": 191, "O": 353, "H": 1655}, "debye_temperature_of_the_mean_frequency_K": 1874, "widest_gap_cm-1": 1198, "branch_groups": [{"branches": 72, "range_cm-1": [0, 436], "kinetic_energy_percent": {"O": 62, "Na": 33}}, {"branches": 16, "range_cm-1": [667, 737], "kinetic_energy_percent": {"H": 96}}, {"branches": 8, "range_cm-1": [825, 943], "kinetic_energy_percent": {"H": 95}}, {"branches": 16, "range_cm-1": [1014, 1193], "kinetic_energy_percent": {"H": 97}}, {"branches": 8, "range_cm-1": [1556, 1623], "kinetic_energy_percent": {"H": 96}}, {"branches": 8, "range_cm-1": [2821, 2930], "kinetic_energy_percent": {"H": 93}}, {"branches": 8, "range_cm-1": [2964, 3141], "kinetic_energy_percent": {"H": 94}}, {"branches": 8, "range_cm-1": [3665, 3700], "kinetic_energy_percent": {"H": 94}}], "zero_point_energy_meV_per_atom": 181.6, "vibrational_free_energy_meV_per_atom": {"50 K": 182, "100 K": 180, "200 K": 173, "298 K": 160, "600 K": 97, "1000 K": -30}, "vibrational_entropy_J_per_K_mol_atoms": {"50 K": 1.0, "100 K": 3.9, "200 K": 9.9, "298 K": 14.6, "600 K": 25.4, "1000 K": 35.0}, "isochoric_heat_capacity_J_per_K_mol_atoms": {"50 K": 2.4, "100 K": 6.3, "200 K": 10.7, "298 K": 13.2, "600 K": 17.5, "1000 K": 20.2}, "isochoric_specific_heat_at_298_K_J_per_g_K": 1.37, "mean_on_site_force_constant_N_per_m": {"Na": 61, "O": 403, "H": 233}, "rms_displacement_along_one_axis_at_298_K_Å": {"Na": 0.136, "O": 0.141, "H": 0.173}, "rms_displacement_along_one_axis_at_0_K_Å": {"Na": 0.069, "O": 0.075, "H": 0.133}, "rms_displacement_by_axis_at_298_K_Å": {"Na": {"a": 0.131, "b": 0.149, "c": 0.127}, "O": {"a": 0.136, "b": 0.157, "c": 0.129}, "H": {"a": 0.179, "b": 0.167, "c": 0.172}}}, "measured": ["Measured: heat capacity 90 J/(mol K) for NaOH(H2O) (298 K).", "Measured: heat capacity 21.55 cal/(mol K) for NaOH(H2O) (298.15 K).", "Measured: standard entropy 100 J/(mol K) for NaOH(H2O) (298 K).", "Measured: standard entropy 23.78 cal/(mol K) for NaOH(H2O), or 16.583 J/(K·mol of atoms) (298.15 K)."], "structure": {"cell": {"a": 5.877, "b": 11.24, "c": 6.185}, "sites": [["Na", "8c", 0.2166, 0.0541, 0.1383], ["O", "8c", 0.0397, 0.6123, 0.8663], ["O", "8c", 0.1347, 0.6322, 0.4567], ["H", "8c", 0.049, 0.6337, 0.7089], ["H", "8c", 0.1154, 0.131, 0.5733], ["H", "8c", 0.1184, 0.7161, 0.4237]], "relaxed_in": "r²SCAN+rVV10", "starting_structure": "a calculated one from the Materials Project"}, "ground_state": {"method": "r²SCAN+rVV10", "program": "dft", "energy_above_hull_meV_per_atom": 0, "magnetic_order": "none"}, "notes_on_the_results": {"notes": ["The optical frequencies at Γ are without the shift of the longitudinal modes, which takes none above the highest.", "The zone's boundary is listed only where a wave doubles the cell. The softest mode there has 54% of its kinetic energy on O and 41% on Na, and moves the atoms mostly along c.", "The displacements are rough, since they rest on long waves that slide layers, chains or molecules past one another."]}, "run_times": {"this_property": ["r²SCAN+rVV10 single point, 165 runs: from 5 s (48 atoms, 32 k-points) to 22 s (96 atoms, 16 k-points) on 16 vCPUs, summing to 41 min.", "r²SCAN DFPT permittivity and Born charges with their ground state (48 atoms, 24 k-points, further k-points of its own for the field's response): 27 s on 16 vCPUs (AMD EPYC).", "phonopy, phonon spectrum and thermal properties from given force constants (48 atoms): 28 s on 4 vCPUs (Intel Xeon).", "phonopy, phonon density of states from given force constants (48 atoms): 4 s on 4 vCPUs (Intel Xeon).", "phonopy, phonon dispersion from given force constants (48 atoms): 3 s on 4 vCPUs (Intel Xeon).", "Together these used 11 vCPU-hours."]}}